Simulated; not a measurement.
{"material": "monolayer HfSe₂ on Cu(110)", "family": "contacts to monolayer semiconductors", "design": {"channel": "HfSe2", "contact": "Cu", "face": "(110)"}, "system": "monolayer HfSe₂ on Cu(110)", "channel": "HfSe₂", "contact": "Cu", "contact_structure": "fcc", "contact_face": "(110)", "method": "One unstrained sheet on a slab of the contact, relaxed in r²SCAN+rVV10 by our DFT code, with 0.1 eV of Gaussian smearing, from a structure that the learned potential PET-MAD had chosen and relaxed. The Fermi level and the electrostatic potential are from r²SCAN+rVV10 single points in our DFT code. The work of separation is from r²SCAN+rVV10 single points on the whole and its two parts, in our DFT code. The free sheet's HSE06 band edges, from our DFT code, with corrections for spin–orbit coupling and the k-mesh from r²SCAN+rVV10 in VASP 6.6.1 (our patched build), are placed by the electrostatic potential at the sheet's innermost atoms. The values are the cells' weighted mean. The sheet can shift the work function even of this contact's underside, so that is taken from a single point on each bare slab, with the contact's atoms left in place, in r²SCAN+rVV10 in our DFT code. The change in the vacuum level is counted from that bare underside too, so it includes any change that the sheet makes by moving the contact's top atoms.", "check_against_measurements": {"summary": "Against published spectra of 18 monolayers on clean conductors (such as those of Bruix et al.), hole barriers were 0.20 eV off (root mean square, and 0.64 at worst), and the change from one channel to another 0.13 eV off, while three monolayer transistors' electron barriers (Xing et al. and Liu et al.) were 0.16 to 0.63 eV under the calculated ones. The change from one contact to another is much less sure: in those spectra it was 0.23 eV off, no better than predicting no change (0.20), and in devices, mostly of thicker flakes that were calculated as one sheet, it was 0.34 eV off against 0.42, a gain that rests on one laboratory's series, with only 5 of 14 large calculated changes measured at half their size or more. One more measured contact gave no result, as its relaxation didn't settle. A later comparison, with one spectrum each of MoSSe, WSSe, PtTe₂, phosphorene, arsenene and PbI₂ (such as that of Sakano et al.), was worse: their hole barriers were 0.38 eV off (0.73 for phosphorene), and a change of channel 0.41 eV, against 0.73 for predicting none. Beyond those, only the dichalcogenides of Mo and W, PtSe₂, InSe and GaSe were compared. The other properties, the metallic compounds and most of the other contacts weren't.", "properties": {"electron barrier": {"bar": "missed, with an error of 0.23 eV in a change of contact in spectra, against 0.20 for predicting no change, though it met the bar in devices and, over all the spectra, for a change of channel", "least_change_taken_as_resolved": "0.45 eV"}, "hole barrier": {"bar": "missed, with an error of 0.23 eV in a change of contact in spectra, against 0.20 for predicting no change, though it met the bar in devices and, over all the spectra, for a change of channel", "least_change_taken_as_resolved": "0.45 eV"}}, "failed": {"a barrier's change between two contacts, against spectra": "an error in a change of 0.23 eV, against a bar of 0.40 and 0.20 for predicting no change, though it beat that against devices"}}, "limits": "This is an ideal, clean and static contact to an undoped sheet, unlike a metal that is evaporated straight onto one. The free sheet's edges are moved rigidly, which leaves out the contact's screening of the gap and the mixing of their states. Barriers read from transistors can be far lower. Only pure Fe, Co and Ni have spin, and no charge density wave is looked for, though a contact's free top layer can relax into one. A thin slab's work function and the change in its vacuum level swing with its thickness, and the sheet can settle differently on each slab. Here the two slabs' changes are 0.24 eV apart (5.4% of the work function).", "caution": "Some of these results are doubtful; see the notes after them.", "definitions": "The electron barrier is the sheet's conduction edge less the Fermi level, and the hole barrier the Fermi level less its valence edge. The spacing is between the two facing planes of atoms. The work of separation parts the two without letting either relax.", "free_sheet": {"structure": "1T", "lattice_A": [3.754, 3.754], "ionisation_energy_eV": 5.908, "electron_affinity_eV": 4.772}, "values": {"electron_barrier_eV": null, "hole_barrier_eV": null, "work_function_of_slab_underside_eV": 4.498, "vacuum_level_change_on_adding_sheet_eV": 0.323, "rigid_work_of_separation_J_per_m2": 0.995, "spacing_between_outer_planes_A": 2.216}, "cells": [{"contact_thickness": "7 planes", "contact_strains": [0.0276, -0.0364], "area_A2": 97.66, "weight": 0.5, "values": {"electron_barrier_eV": null, "hole_barrier_eV": null, "work_function_of_slab_underside_eV": 4.422, "vacuum_level_change_on_adding_sheet_eV": 0.444, "rigid_work_of_separation_J_per_m2": 0.99, "spacing_between_outer_planes_A": 2.236}, "largest_force_eV_per_A": 0.019, "structure_from_learned_potential": {"cell_A": [[7.509, 0.0, 0.0], [-0.0, 13.006, 0.0], [0.0, 0.0, 26.878]], "symbols": ["Hf", "Se", "Se", "Hf", "Se", "Se", "Hf", "Se", "Se", "Hf", "Se", "Se", "Hf", "Se", "Se", "Hf", "Se", "Se", "Hf", "Se", "Se", "Hf", "Se", "Se", "Cu", "Cu", "Cu", "Cu", "Cu", "Cu", "Cu", "Cu", "Cu", "Cu", "Cu", "Cu", "Cu", "Cu", "Cu", "Cu", "Cu", "Cu", "Cu", "Cu", "Cu", "Cu", "Cu", "Cu", "Cu", "Cu", "Cu", "Cu", "Cu", "Cu", "Cu", "Cu", "Cu", "Cu", "Cu", "Cu", "Cu", "Cu", "Cu", "Cu", "Cu", "Cu", "Cu", "Cu", "Cu", "Cu", "Cu", "Cu", "Cu", "Cu", "Cu", "Cu", "Cu", "Cu", "Cu", "Cu", "Cu", "Cu", "Cu", "Cu", "Cu", "Cu", "Cu", "Cu", "Cu", "Cu", "Cu", "Cu", "Cu", "Cu", "Cu", "Cu", "Cu", "Cu", "Cu", "Cu", "Cu"], "positions_A": [[4.145, 12.175, 18.282], [4.096, 14.318, 19.846], [6.031, 13.236, 16.656], [7.901, 12.188, 18.284], [7.843, 14.321, 19.85], [9.783, 13.276, 16.668], [5.952, 15.388, 18.288], [5.954, 17.546, 19.862], [7.824, 16.468, 16.678], [4.065, 18.643, 18.361], [4.111, 20.835, 19.869], [5.943, 19.727, 16.751], [9.714, 15.407, 18.316], [9.694, 17.562, 19.878], [11.573, 16.52, 16.704], [7.819, 18.618, 18.318], [7.867, 20.814, 19.842], [9.707, 19.722, 16.725], [5.997, 21.926, 18.332], [6.02, 24.103, 19.836], [7.875, 22.975, 16.72], [9.757, 21.905, 18.318], [9.775, 24.091, 19.823], [11.628, 22.987, 16.704], [6.873, 2.416, 14.478], [3.344, 1.132, 14.442], [-0.032, 0.008, 14.481], [6.16, 4.749, 14.41], [2.775, 3.545, 14.475], [5.47, 7.092, 14.414], [2.073, 5.936, 14.419], [4.771, 9.458, 14.417], [1.37, 8.278, 14.454], [4.086, 11.804, 14.45], [0.653, 10.622, 14.412], [1.355, 1.776, 13.217], [5.451, 0.603, 13.248], [2.016, 12.394, 13.229], [0.72, 4.155, 13.232], [4.788, 2.94, 13.242], [0.014, 6.51, 13.218], [4.098, 5.316, 13.217], [6.819, 8.859, 13.216], [3.423, 7.695, 13.216], [6.136, 11.239, 13.218], [2.718, 10.048, 13.218], [3.413, 1.182, 11.976], [0.0, 13.006, 11.976], [4.096, 11.824, 11.976], [2.73, 3.547, 11.976], [6.826, 2.365, 11.976], [2.048, 5.912, 11.976], [6.144, 4.729, 11.976], [1.365, 8.276, 11.976], [5.461, 7.094, 11.976], [0.683, 10.641, 11.976], [4.778, 9.459, 11.976], [5.461, 0.591, 10.692], [2.048, 12.415, 10.692], [6.144, 11.232, 10.692], [4.778, 2.956, 10.692], [1.365, 1.774, 10.692], [4.096, 5.321, 10.692], [0.683, 4.138, 10.692], [3.413, 7.685, 10.692], [0.0, 6.503, 10.692], [2.73, 10.05, 10.692], [6.826, 8.868, 10.692], [0.0, 0.0, 9.46], [4.096, 11.824, 9.46], [0.683, 10.641, 9.46], [6.826, 2.365, 9.46], [3.413, 1.182, 9.46], [6.144, 4.729, 9.46], [2.73, 3.547, 9.46], [5.461, 7.094, 9.46], [2.048, 5.912, 9.46], [4.778, 9.459, 9.46], [1.365, 8.276, 9.46], [2.048, 12.415, 8.139], [6.144, 11.232, 8.139], [2.73, 10.05, 8.139], [1.365, 1.774, 8.139], [5.461, 0.591, 8.139], [0.683, 4.138, 8.139], [4.778, 2.956, 8.139], [0.0, 6.503, 8.139], [4.096, 5.321, 8.139], [6.826, 8.868, 8.139], [3.413, 7.685, 8.139], [4.096, 11.824, 7.0], [0.683, 10.641, 7.0], [4.778, 9.459, 7.0], [3.413, 1.182, 7.0], [0.0, 0.0, 7.0], [2.73, 3.547, 7.0], [6.826, 2.365, 7.0], [2.048, 5.912, 7.0], [6.144, 4.729, 7.0], [1.365, 8.276, 7.0], [5.461, 7.094, 7.0]]}, "structure_after_dft": {"cell_A": [[7.509, 0.0, 0.0], [-0.0, 13.006, 0.0], [0.0, 0.0, 26.878]], "symbols": ["Hf", "Se", "Se", "Hf", "Se", "Se", "Hf", "Se", "Se", "Hf", "Se", "Se", "Hf", "Se", "Se", "Hf", "Se", "Se", "Hf", "Se", "Se", "Hf", "Se", "Se", "Cu", "Cu", "Cu", "Cu", "Cu", "Cu", "Cu", "Cu", "Cu", "Cu", "Cu", "Cu", "Cu", "Cu", "Cu", "Cu", "Cu", "Cu", "Cu", "Cu", "Cu", "Cu", "Cu", "Cu", "Cu", "Cu", "Cu", "Cu", "Cu", "Cu", "Cu", "Cu", "Cu", "Cu", "Cu", "Cu", "Cu", "Cu", "Cu", "Cu", "Cu", "Cu", "Cu", "Cu", "Cu", "Cu", "Cu", "Cu", "Cu", "Cu", "Cu", "Cu", "Cu", "Cu", "Cu", "Cu", "Cu", "Cu", "Cu", "Cu", "Cu", "Cu", "Cu", "Cu", "Cu", "Cu", "Cu", "Cu", "Cu", "Cu", "Cu", "Cu", "Cu", "Cu", "Cu", "Cu", "Cu"], "positions_A": [[4.136, 12.184, 18.262], [4.11, 14.317, 19.834], [6.036, 13.258, 16.635], [7.888, 12.184, 18.256], [7.855, 14.314, 19.831], [9.791, 13.283, 16.645], [5.98, 15.39, 18.282], [5.952, 17.545, 19.86], [7.836, 16.486, 16.674], [4.076, 18.644, 18.363], [4.095, 20.841, 19.859], [5.936, 19.726, 16.752], [9.738, 15.396, 18.305], [9.694, 17.554, 19.869], [11.583, 16.527, 16.698], [7.828, 18.631, 18.325], [7.854, 20.824, 19.841], [9.695, 19.728, 16.73], [5.978, 21.936, 18.33], [6.016, 24.113, 19.818], [7.865, 22.97, 16.708], [9.735, 21.929, 18.317], [9.769, 24.107, 19.808], [11.62, 22.995, 16.695], [6.868, 2.412, 14.495], [3.343, 1.123, 14.46], [-0.041, 0.002, 14.492], [6.165, 4.742, 14.421], [2.783, 3.536, 14.49], [5.477, 7.082, 14.432], [2.078, 5.935, 14.44], [4.771, 9.453, 14.435], [1.38, 8.278, 14.459], [4.085, 11.799, 14.467], [0.652, 10.621, 14.429], [1.353, 1.772, 13.228], [5.446, 0.598, 13.256], [2.016, 12.392, 13.24], [0.724, 4.151, 13.248], [4.79, 2.939, 13.249], [0.018, 6.508, 13.224], [4.1, 5.312, 13.224], [6.82, 8.858, 13.226], [3.428, 7.691, 13.226], [6.134, 11.235, 13.224], [2.719, 10.046, 13.225], [3.413, 1.182, 11.983], [0.0, 13.006, 11.983], [4.096, 11.824, 11.983], [2.73, 3.547, 11.983], [6.826, 2.365, 11.983], [2.048, 5.912, 11.983], [6.144, 4.729, 11.983], [1.365, 8.276, 11.983], [5.461, 7.094, 11.983], [0.683, 10.641, 11.983], [4.778, 9.459, 11.983], [5.461, 0.591, 10.692], [2.048, 12.415, 10.692], [6.144, 11.232, 10.692], [4.778, 2.956, 10.692], [1.365, 1.774, 10.692], [4.096, 5.321, 10.692], [0.683, 4.138, 10.692], [3.413, 7.685, 10.692], [0.0, 6.503, 10.692], [2.73, 10.05, 10.692], [6.826, 8.868, 10.692], [0.0, 0.0, 9.459], [4.096, 11.824, 9.459], [0.683, 10.641, 9.459], [6.826, 2.365, 9.459], [3.413, 1.182, 9.459], [6.144, 4.729, 9.459], [2.73, 3.547, 9.459], [5.461, 7.094, 9.459], [2.048, 5.912, 9.459], [4.778, 9.459, 9.459], [1.365, 8.276, 9.459], [2.048, 12.415, 8.135], [6.144, 11.232, 8.135], [2.73, 10.05, 8.135], [1.365, 1.774, 8.135], [5.461, 0.591, 8.135], [0.683, 4.138, 8.135], [4.778, 2.956, 8.135], [0.0, 6.503, 8.135], [4.096, 5.321, 8.135], [6.826, 8.868, 8.135], [3.413, 7.685, 8.135], [4.096, 11.824, 6.995], [0.683, 10.641, 6.995], [4.778, 9.459, 6.995], [3.413, 1.182, 6.995], [0.0, 0.0, 6.995], [2.73, 3.547, 6.995], [6.826, 2.365, 6.995], [2.048, 5.912, 6.995], [6.144, 4.729, 6.995], [1.365, 8.276, 6.995], [5.461, 7.094, 6.995]]}}, {"contact_thickness": "8 planes", "contact_strains": [0.0276, -0.0364], "area_A2": 97.66, "weight": 0.5, "values": {"electron_barrier_eV": null, "hole_barrier_eV": null, "work_function_of_slab_underside_eV": 4.575, "vacuum_level_change_on_adding_sheet_eV": 0.203, "rigid_work_of_separation_J_per_m2": 1.001, "spacing_between_outer_planes_A": 2.196}, "largest_force_eV_per_A": 0.034, "structure_from_learned_potential": {"cell_A": [[7.509, 0.0, 0.0], [-0.0, 13.006, 0.0], [0.0, 0.0, 28.156]], "symbols": ["Hf", "Se", "Se", "Hf", "Se", "Se", "Hf", "Se", "Se", "Hf", "Se", "Se", "Hf", "Se", "Se", "Hf", "Se", "Se", "Hf", "Se", "Se", "Hf", "Se", "Se", "Cu", "Cu", "Cu", "Cu", "Cu", "Cu", "Cu", "Cu", "Cu", "Cu", "Cu", "Cu", "Cu", "Cu", "Cu", "Cu", "Cu", "Cu", "Cu", "Cu", "Cu", "Cu", "Cu", "Cu", "Cu", "Cu", "Cu", "Cu", "Cu", "Cu", "Cu", "Cu", "Cu", "Cu", "Cu", "Cu", "Cu", "Cu", "Cu", "Cu", "Cu", "Cu", "Cu", "Cu", "Cu", "Cu", "Cu", "Cu", "Cu", "Cu", "Cu", "Cu", "Cu", "Cu", "Cu", "Cu", "Cu", "Cu", "Cu", "Cu", "Cu", "Cu", "Cu", "Cu", "Cu", "Cu", "Cu", "Cu", "Cu", "Cu", "Cu", "Cu", "Cu", "Cu", "Cu", "Cu", "Cu", "Cu", "Cu", "Cu", "Cu", "Cu", "Cu", "Cu", "Cu", "Cu", "Cu", "Cu"], "positions_A": [[4.146, 12.174, 19.56], [4.096, 14.316, 21.124], [6.032, 13.235, 17.933], [7.902, 12.187, 19.562], [7.843, 14.32, 21.128], [9.783, 13.275, 17.946], [5.952, 15.386, 19.566], [5.955, 17.544, 21.14], [7.824, 16.467, 17.957], [4.065, 18.641, 19.639], [4.112, 20.834, 21.147], [5.943, 19.726, 18.029], [9.713, 15.406, 19.594], [9.694, 17.56, 21.156], [11.573, 16.519, 17.982], [7.819, 18.616, 19.596], [7.867, 20.812, 21.12], [9.708, 19.72, 18.003], [5.998, 21.925, 19.61], [6.021, 24.103, 21.114], [7.876, 22.973, 17.998], [9.757, 21.904, 19.596], [9.776, 24.091, 21.1], [11.628, 22.986, 17.982], [6.874, 2.416, 15.755], [3.344, 1.13, 15.717], [-0.033, 0.008, 15.758], [6.16, 4.749, 15.684], [2.776, 3.544, 15.752], [5.47, 7.092, 15.689], [2.074, 5.935, 15.695], [4.772, 9.457, 15.692], [1.371, 8.278, 15.73], [4.087, 11.803, 15.726], [0.653, 10.621, 15.688], [1.355, 1.776, 14.49], [5.451, 0.603, 14.521], [2.015, 12.393, 14.502], [0.721, 4.154, 14.504], [4.788, 2.939, 14.515], [0.015, 6.51, 14.491], [4.098, 5.315, 14.49], [6.82, 8.858, 14.488], [3.423, 7.694, 14.488], [6.136, 11.239, 14.491], [2.718, 10.047, 14.491], [3.413, 1.182, 13.247], [0.0, 13.006, 13.247], [4.096, 11.824, 13.247], [2.73, 3.547, 13.247], [6.826, 2.365, 13.247], [2.048, 5.912, 13.247], [6.144, 4.729, 13.247], [1.365, 8.276, 13.247], [5.461, 7.094, 13.247], [0.683, 10.641, 13.247], [4.778, 9.459, 13.247], [5.461, 0.591, 11.966], [2.048, 12.415, 11.966], [6.144, 11.232, 11.966], [4.778, 2.956, 11.966], [1.365, 1.774, 11.966], [4.096, 5.321, 11.966], [0.683, 4.138, 11.966], [3.413, 7.685, 11.966], [0.0, 6.503, 11.966], [2.73, 10.05, 11.966], [6.826, 8.868, 11.966], [0.0, 0.0, 10.713], [4.096, 11.824, 10.713], [0.683, 10.641, 10.713], [6.826, 2.365, 10.713], [3.413, 1.182, 10.713], [6.144, 4.729, 10.713], [2.73, 3.547, 10.713], [5.461, 7.094, 10.713], [2.048, 5.912, 10.713], [4.778, 9.459, 10.713], [1.365, 8.276, 10.713], [2.048, 12.415, 9.456], [6.144, 11.232, 9.456], [2.73, 10.05, 9.456], [1.365, 1.774, 9.456], [5.461, 0.591, 9.456], [0.683, 4.138, 9.456], [4.778, 2.956, 9.456], [0.0, 6.503, 9.456], [4.096, 5.321, 9.456], [6.826, 8.868, 9.456], [3.413, 7.685, 9.456], [4.096, 11.824, 8.149], [0.683, 10.641, 8.149], [4.778, 9.459, 8.149], [3.413, 1.182, 8.149], [0.0, 0.0, 8.149], [2.73, 3.547, 8.149], [6.826, 2.365, 8.149], [2.048, 5.912, 8.149], [6.144, 4.729, 8.149], [1.365, 8.276, 8.149], [5.461, 7.094, 8.149], [6.144, 11.232, 7.0], [2.73, 10.05, 7.0], [6.826, 8.868, 7.0], [5.461, 0.591, 7.0], [2.048, 12.415, 7.0], [4.778, 2.956, 7.0], [1.365, 1.774, 7.0], [4.096, 5.321, 7.0], [0.683, 4.138, 7.0], [3.413, 7.685, 7.0], [0.0, 6.503, 7.0]]}, "structure_after_dft": {"cell_A": [[7.509, 0.0, 0.0], [-0.0, 13.006, 0.0], [0.0, 0.0, 28.156]], "symbols": ["Hf", "Se", "Se", "Hf", "Se", "Se", "Hf", "Se", "Se", "Hf", "Se", "Se", "Hf", "Se", "Se", "Hf", "Se", "Se", "Hf", "Se", "Se", "Hf", "Se", "Se", "Cu", "Cu", "Cu", "Cu", "Cu", "Cu", "Cu", "Cu", "Cu", "Cu", "Cu", "Cu", "Cu", "Cu", "Cu", "Cu", "Cu", "Cu", "Cu", "Cu", "Cu", "Cu", "Cu", "Cu", "Cu", "Cu", "Cu", "Cu", "Cu", "Cu", "Cu", "Cu", "Cu", "Cu", "Cu", "Cu", "Cu", "Cu", "Cu", "Cu", "Cu", "Cu", "Cu", "Cu", "Cu", "Cu", "Cu", "Cu", "Cu", "Cu", "Cu", "Cu", "Cu", "Cu", "Cu", "Cu", "Cu", "Cu", "Cu", "Cu", "Cu", "Cu", "Cu", "Cu", "Cu", "Cu", "Cu", "Cu", "Cu", "Cu", "Cu", "Cu", "Cu", "Cu", "Cu", "Cu", "Cu", "Cu", "Cu", "Cu", "Cu", "Cu", "Cu", "Cu", "Cu", "Cu", "Cu", "Cu"], "positions_A": [[4.136, 12.189, 19.469], [4.113, 14.32, 21.042], [6.037, 13.262, 17.832], [7.887, 12.188, 19.454], [7.857, 14.314, 21.035], [9.794, 13.289, 17.844], [5.975, 15.389, 19.492], [5.955, 17.542, 21.08], [7.834, 16.491, 17.881], [4.074, 18.637, 19.59], [4.097, 20.844, 21.077], [5.934, 19.722, 17.975], [9.736, 15.395, 19.513], [9.694, 17.55, 21.088], [11.584, 16.537, 17.908], [7.825, 18.619, 19.547], [7.856, 20.825, 21.054], [9.695, 19.724, 17.95], [5.974, 21.937, 19.549], [6.022, 24.123, 21.022], [7.864, 22.959, 17.921], [9.734, 21.925, 19.535], [9.773, 24.114, 21.007], [11.62, 22.994, 17.907], [6.87, 2.412, 15.746], [3.336, 1.12, 15.708], [-0.042, -0.001, 15.742], [6.164, 4.741, 15.676], [2.785, 3.535, 15.738], [5.476, 7.078, 15.676], [2.081, 5.936, 15.684], [4.769, 9.448, 15.677], [1.38, 8.277, 15.717], [4.086, 11.795, 15.729], [0.646, 10.618, 15.671], [1.352, 1.772, 14.489], [5.444, 0.598, 14.524], [2.015, 12.387, 14.506], [0.724, 4.153, 14.517], [4.791, 2.936, 14.516], [0.019, 6.508, 14.492], [4.102, 5.311, 14.488], [6.821, 8.853, 14.491], [3.426, 7.691, 14.491], [6.13, 11.234, 14.488], [2.718, 10.046, 14.492], [3.413, 1.182, 13.246], [0.0, 13.006, 13.246], [4.096, 11.824, 13.246], [2.73, 3.547, 13.246], [6.826, 2.365, 13.246], [2.048, 5.912, 13.246], [6.144, 4.729, 13.246], [1.365, 8.276, 13.246], [5.461, 7.094, 13.246], [0.683, 10.641, 13.246], [4.778, 9.459, 13.246], [5.461, 0.591, 11.979], [2.048, 12.415, 11.979], [6.144, 11.232, 11.979], [4.778, 2.956, 11.979], [1.365, 1.774, 11.979], [4.096, 5.321, 11.979], [0.683, 4.138, 11.979], [3.413, 7.685, 11.979], [0.0, 6.503, 11.979], [2.73, 10.05, 11.979], [6.826, 8.868, 11.979], [0.0, 0.0, 10.738], [4.096, 11.824, 10.738], [0.683, 10.641, 10.738], [6.826, 2.365, 10.738], [3.413, 1.182, 10.738], [6.144, 4.729, 10.738], [2.73, 3.547, 10.738], [5.461, 7.094, 10.738], [2.048, 5.912, 10.738], [4.778, 9.459, 10.738], [1.365, 8.276, 10.738], [2.048, 12.415, 9.488], [6.144, 11.232, 9.488], [2.73, 10.05, 9.488], [1.365, 1.774, 9.488], [5.461, 0.591, 9.488], [0.683, 4.138, 9.488], [4.778, 2.956, 9.488], [0.0, 6.503, 9.488], [4.096, 5.321, 9.488], [6.826, 8.868, 9.488], [3.413, 7.685, 9.488], [4.096, 11.824, 8.187], [0.683, 10.641, 8.187], [4.778, 9.459, 8.187], [3.413, 1.182, 8.187], [0.0, 0.0, 8.187], [2.73, 3.547, 8.187], [6.826, 2.365, 8.187], [2.048, 5.912, 8.187], [6.144, 4.729, 8.187], [1.365, 8.276, 8.187], [5.461, 7.094, 8.187], [6.144, 11.232, 7.046], [2.73, 10.05, 7.046], [6.826, 8.868, 7.046], [5.461, 0.591, 7.046], [2.048, 12.415, 7.046], [4.778, 2.956, 7.046], [1.365, 1.774, 7.046], [4.096, 5.321, 7.046], [0.683, 4.138, 7.046], [3.413, 7.685, 7.046], [0.0, 6.503, 7.046]]}}], "notes_on_the_results": {"why_null": "Values of electron_barrier_eV and hole_barrier_eV that aren't known to be sound are left out.", "notes": ["some of the sheet's atoms lie about a bond's length from the contact's, so mixed states may lie in its gap"]}, "run_times": ["starting structure from the learned potential PET-MAD, 2 runs (101 to 112 atoms): 44 to 54 s each on 16 vCPUs (AMD EPYC, Intel Xeon).", "r²SCAN+rVV10 relaxation in our DFT code, 2 runs (101 to 112 atoms): 325 to 524 s each on 60 vCPUs (AMD EPYC).", "r²SCAN+rVV10 single point in our DFT code, 2 runs (101 to 112 atoms): 163 to 305 s each on 60 vCPUs (AMD EPYC).", "r²SCAN+rVV10 single points on the whole and its two parts in our DFT code, 2 runs (101 to 112 atoms): 433 to 1,218 s each on 60 vCPUs (Intel Xeon).", "single point in r²SCAN+rVV10, in our DFT code, 2 runs (77 to 88 atoms): 368 to 451 s each on 16 vCPUs (Intel Xeon)."]}